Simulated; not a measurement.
{"formula": "Sr8RhPd2", "space_group": "C2/m", "property": "electric field gradients and quadrupole couplings", "method": {"name": "r²SCAN+rVV10", "program": "our DFT code", "known_error": "In our tests on 74 crystals, 83 quadrupole couplings of various elements lay typically 10% from the measured ones, and within 25% four times in five, though small ones can be far off."}, "notes": ["The gradients are for atoms at rest. Vzz is the tensor's principal value of largest size. A coupling is the size of eQVzz/h, for the isotope's tabulated quadrupole moment Q (Stone, IAEA, INDC(NDS)-0833, 2021). A site's number counts its element's sites in the structure's order.", "The gradient at Pd is what is left of large parts that cancel. In our repeats of gradients over 0.3 × 10²¹ V/m² that passed our other checks, our DFT code's and VASP's sizes differed by over a quarter at 3 of 36 sites of Pd and 12 of 55 of Pt."], "caution": "Some of these results are doubtful; see the notes after them.", "values": {"sites": {"Sr1": {"Vzz_1e21_V_per_m2": 3.73, "asymmetry": 0.2, "isotope": "87Sr", "quadrupole_coupling_size_MHz": 27.5, "highest_NQR_line_MHz": 4.57}, "Sr2": {"Vzz_1e21_V_per_m2": -3.22, "asymmetry": 0.52, "isotope": "87Sr", "quadrupole_coupling_size_MHz": 23.8, "highest_NQR_line_MHz": 3.87}, "Sr3": {"Vzz_1e21_V_per_m2": 3.29, "asymmetry": 0.83, "isotope": "87Sr", "quadrupole_coupling_size_MHz": 24.3, "highest_NQR_line_MHz": 3.81}, "Rh": {"Vzz_1e21_V_per_m2": 2.14, "asymmetry": 0.56}, "Pd": {"Vzz_1e21_V_per_m2": 6.25, "asymmetry": 0.55, "Vzz_axis": "at 88° to its shortest bond (to Pd)", "isotope": "105Pd", "quadrupole_coupling_size_MHz": 99.7, "highest_NQR_line_MHz": 28.4}}}, "structure": {"cell": {"a": 14.239, "b": 7.857, "c": 8.109, "beta": 90.43}, "sites": [["Sr", "4i", 0.1963, 0, 0.8839], ["Sr", "4i", 0.2874, 0, 0.3978], ["Sr", "8j", 0.0366, 0.2413, 0.256], ["Rh", "2a", 0, 0, 0], ["Pd", "4i", 0.0964, 0, 0.5472]], "relaxed_in": "r²SCAN+rVV10", "starting_structure": "a calculated one from the Alexandria database"}, "ground_state": {"method": "r²SCAN+rVV10", "program": "our DFT code", "energy_above_hull_meV_per_atom": 83, "magnetic_order": "none"}, "notes_on_the_results": {"notes": ["By Löwdin's projections, Pd's d orbitals hold 9.47 electrons, and dxy + dx²−y² − (dxz + dyz)/2 − dz² is +0.02, with z along the axis of Vzz. These counts move charge from anions to cations, so they compare only between sites with like neighbours, and to about 0.03 electron. A positive imbalance makes Vzz more positive, but uneven p orbitals, which aren't counted, often outweigh it.", "At Sr1, Sr2, Sr3 and Rh, a coarser mesh of k-points may change the gradient by up to a quarter, or by 0.04 × 10²¹ V/m² where it is small.", "Where the asymmetry is near 1, Vzz's sign and axis say little."]}, "run_times": {"this_property": ["Our DFT code, r²SCAN+rVV10 single point with electric field gradients, 2 runs (11 atoms): 20 s (200 k-points) and 32 s (448 k-points) on 16 vCPUs (AMD EPYC).", "Our DFT code, r²SCAN+rVV10 single point (11 atoms, 200 k-points): 24 s on 16 vCPUs (AMD EPYC).", "Together these used 20 vCPU-minutes."]}}